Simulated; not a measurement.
{"formula": "NaCd2CrF8", "space_group": "Cmmm", "property": "band gap", "method": {"name": "HSE06, without phonons or spin–orbit coupling", "program": "dft", "known_error": "In our tests on 44 magnetic insulators of 3d metals, HSE06 missed the measured gap, mostly an edge of absorption, by 0.7 eV on average, and was usually too wide."}, "notes": ["The least direct gap is taken within one spin.", "Excitations within a partly filled d shell can absorb light far below this gap.", "Coordinates of k are in the reciprocal axes of the conventional cell.", "The remaining notes are on the crystal's structure and ground state.", "r²SCAN+U can choose the wrong magnetic order, or give one to a crystal that really has none."], "caution": "The crystal's structure or ground state is in some doubt; see the notes after the results.", "values": {"band_gap_eV": 5.14, "gap_type": "indirect", "valence_top_at": "Γ", "conduction_bottom_at": "zone-boundary point k = (0, 1, 0)", "least_direct_gap_eV": 5.19, "least_direct_gap_at": "zone-boundary point k = (0, 1, 0)", "sizes_of_the_largest_moments_within_atomic_spheres_μB": {"Cr": 2.44}}, "structure": {"cell": {"a": 6.967, "b": 7.003, "c": 6.829}, "sites": [["Na", "2a", 0, 0, 0], ["Cd", "4l", 0, 0.5, 0.2511], ["Cr", "2d", 0, 0, 0.5], ["F", "4g", 0.3067, 0, 0], ["F", "4h", 0.2793, 0, 0.5], ["F", "8n", 0, 0.1849, 0.2942]], "relaxed_in": "r²SCAN+U (U = 1 eV on Cr)", "starting_structure": "a calculated one from the Alexandria database"}, "ground_state": {"method": "r²SCAN+U", "program": "dft", "energy_above_hull_meV_per_atom": 32, "band_gap_eV": 3.47, "magnetic_order": "ferromagnetic", "kind_of_order_is_decided_in_this_method": false}, "notes_on_the_results": {"notes": ["Both edges belong to the majority spin.", "The remaining notes are on the crystal's structure and ground state.", "The magnetic order is undecided, since the lowest states are too close to rank with confidence.", "The gap depends on the order: in r²SCAN+U and on the same k-points, another state, with opposed spins and no net moment, has a gap that is 0.08 eV wider."]}, "run_times": {"this_property": ["HSE06 single point with band energies (12 atoms, 32 k-points, bands at 1 k-point, spin-polarised): 18 s on 16 vCPUs (Intel Xeon)."]}}